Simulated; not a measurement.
{"formula": "TcSe3O4", "space_group": "Pm", "property": "spin–orbit splittings at the band edges", "method": {"name": "r²SCAN with spin–orbit coupling", "program": "dft", "known_error": "In our tests on 11 semiconductors with no atom heavier than tellurium, r²SCAN's split-off energies were typically 5% under the measured ones (in Carrier and Wei, arXiv:cond-mat/0403409), while its gaps are usually too narrow, and its spin splittings have had only one test against measurement (Sakano et al., arXiv:1205.3005)."}, "notes": ["The bands, and so the gap, were made self-consistent with spin–orbit coupling, with no atom moved.", "Coordinates of k are in the reciprocal axes of the conventional cell."], "caution": "The crystal's structure or ground state is in some doubt; see the notes after the results.", "structure": {"cell": {"a": 7.297, "b": 7.266, "c": 6.23, "beta": 98.39}, "sites": [["Tc", "1a", 0, 0, 0], ["Tc", "1b", 0.176, 0.5, 0.8181], ["Se", "1a", 0.4352, 0, 0.6803], ["Se", "1b", 0.7137, 0.5, 0.1378], ["Se", "2c", 0.5128, 0.2655, 0.2282], ["Se", "2c", 0.6584, 0.2021, 0.5748], ["O", "1a", 0.2005, 0, 0.1806], ["O", "1a", 1.048, 0, 0.7403], ["O", "1b", 0.1414, 0.5, 1.0821], ["O", "1b", 0.9684, 0.5, 0.6511], ["O", "2c", 0.306, 0.308, 0.7776], ["O", "2c", 0.8681, 0.192, 0.0312]], "relaxed_in": "r²SCAN+rVV10", "starting_structure": "a calculated one from the Alexandria database"}, "values": {"r²SCAN_gap_without_the_coupling_eV": 0.14, "r²SCAN_gap_with_the_coupling_eV": 0.14, "valence_top_at": "zone-boundary point k = (0.5, 0, 0)", "conduction_bottom_at": "near k = (0.25, 0.5, 0)", "valence_spin_splitting_meV": 0, "valence_spin_splitting_coefficient_α_eV_Å": "under 0.05", "conduction_spin_splitting_meV": 1}, "ground_state": {"method": "r²SCAN+rVV10", "program": "dft", "energy_above_hull_meV_per_atom": 164, "magnetic_order": "none"}, "notes_on_the_results": {"notes": ["Without the coupling, neither edge is a threefold level that lies clear of the other bands, so no split-off energy is given.", "Spins at the valence edge: the band's two branches lie within 1 meV of each other. Near the zone-boundary point k = (0.5, 0, 0) they have no splitting that is linear in k, or one with a coefficient under 0.05 eV Å. The fit gives about 0.042, which is too small to be resolved here.", "Spins at the conduction edge: the band's two branches lie within 1 meV of each other. The edge is a valley away from the k-points at which time reversal makes them meet, so it has no linear coefficient. Of such points the band comes nearest to the edge at the zone-boundary point k = (0.5, 0.5, 0), 0.0 meV higher, near which its branches part by 2αk, with α of 0.22 eV Å along [0 1 0] and next to nothing across it.", "The remaining notes are on the crystal's structure and ground state.", "The crystal's relaxation moved far from the starting structure.", "Started from a learned potential's guess instead, DFT relaxes the crystal into another form, with space group Pm and 19.91 Å³ per atom, which is 8 meV per atom lower, and which the energy above the hull doesn't count.", "In r²SCAN+rVV10, a gap as narrow as this crystal's is often half the real one, or less."]}, "run_times": {"this_property": ["r²SCAN single point (16 atoms, 36 k-points): 24 s on 4 vCPUs (Intel Xeon).", "r²SCAN single point (16 atoms, 120 k-points): 24 s on 16 vCPUs (Intel Xeon).", "r²SCAN single point with band energies, 2 runs (16 atoms, 72 k-points): 33 s (bands at 132 k-points) and 55 s (bands at 16 k-points) on 16 vCPUs (Intel Xeon).", "r²SCAN+SOC single point with band energies (16 atoms, 48 k-points, with a search for the band edges over many further k-points): 2.1 min on 16 vCPUs (Intel Xeon).", "Together these used 65 vCPU-minutes."]}}